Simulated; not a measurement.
{"material": "amorphous Si₂N₂O", "defect": "As in place of Si", "method": "These results are calculated by density functional theory, in the hybrid HSE06 unless a key names another functional. The film is modelled by 6 periodic cells, with no surface, which were chosen from 32 for a low energy, a wide gap and few dangling bonds. First the learned potential PET-MAD-S 1.6 quenched 1 from the melt at about 60 K/ps, with springs to keep hot anions from pairing; learned NEP potentials quenched 5 from the melt at about 4 K/ps and a chosen density, with springs against gas molecules, and the learned PET-MAD-S 1.6 annealed those. r²SCAN then aged each by keeping whichever of over 100 local disturbances lowered it, and r²SCAN+rVV10 relaxed it to zero stress. Plain r²SCAN then relaxed its atoms once more. Each site is a random Si atom of a cell. The film only relaxes about the defect, and isn't melted or annealed with it, so an impurity that was there during growth may be bonded otherwise. Our plane-wave PAW DFT code relaxed each charge at fixed volume and spin, first in r²SCAN (500 eV) from distorted starts and from the neighbouring charges' structures, and then in HSE06 (450 eV) from the best of those, at the k-point (¼, ¼, ¼), with Γ too for the band edges. Spin–orbit coupling and zero-point motion are left out. Charged cells have Kumagai and Oba's correction, and vertical levels that of Gake et al., both in our own code, with the film's dielectric constants from perturbation theory in r²SCAN, at Γ in one to three of its cells.", "known_error": "In our tests, mostly on vacancies, H and main-group guests in oxides and nitrides, a site's thermodynamic level in HSE06 moved by 0.05 eV in VASP at the same structures (root mean square), by 0.2 in a cell four times as large, and by 0.2 with 60% more starts, which moved a mean of six sites by 0.1. Most hardly moved, and a few by 1 eV or more. Those starts moved HSE06's vertical levels by 0.4 eV, and formation energies in both HSE06 and r²SCAN by 0.2, apart from two sites in Si₃N₄. Where we compared them, HSE06's gaps of such cells lay from about 1.5 eV under measured ones (SiO₂ and AlN) to about 1 over (Nb₂O₅), so whether a level near an edge is in a real film's gap isn't settled.", "check_against_measurements": "We found no measured level of an identified defect in an amorphous nitride. In HSE06, eleven vertical levels in amorphous oxides were 0.9 eV from measured absorption, photoemission and detrapping energies (root mean square), which misses our bar of 0.6, though an absorption also has the attraction that these leave out. The error in a change was 1.2 eV, against 2.1 for predicting none. HSE06's thermodynamic levels in two silicate glasses failed against redox potentials in melts: under 80% of pairs were in order, and changes were worse than predicting none. A melt compensates each charge and these cells don't, and the errors follow the defect's charge, by about 1 eV for each unit.", "definitions": "A level is the Fermi level at which two relaxed charges are equal in energy, whatever barrier lies between them. A vertical level keeps the atoms of its first charge, and has no attraction between electron and hole. Each method's edges are its own highest filled and lowest empty levels of the same cell with nothing added. They can be tail states, and they and the film's own traps can lie on the miscoordinated atoms that a fast quench leaves. U is the level at which a charge gains an electron less that at which it loses one. It is given only at sites where every carrier is on or beside the defect, and the spin on the As changes in both steps with no bond between anions made or broken, so its mean needn't be the difference of the mean levels. A carrier counts as spread if under about half of it lies in a sphere of 15 atoms' volume. So small a cell can't hold a shallow, hydrogen-like state. A state with no unpaired electron is spin-restricted. Each method has its own state of each charge, which is the lowest that it found, except that one with a spread carrier has to be 0.7 eV lower to count, and one with a carrier trapped elsewhere 0.5 eV. Charges that weren't tried can be lower, as the film itself can trap further carriers. A bond is any contact within 0.45 Å of the covalent radii's sum that no third atom bridges at over 80°. Formation energies have the Fermi level at the method's own valence edge, and exchange atoms with black As and Si. They leave out what the glass itself gained, where undoing the defect shows a gain. If the As held all the change, its formal valence would be the charge plus 4. An atom's spin or share is that in its Voronoi cell.", "charges_tried": ["+1", "0", "−1"], "site": "1 of 6", "place_angstrom": [7.62, 0.06, 3.66], "bonds_of_the_Si_that_was_there_in_r2scan": "O at 1.65, N at 1.74, N at 1.75, N at 1.75 Å", "the_host_cells_atoms_by_number_of_bonds_in_r2scan": {"N": {"3": 44}, "O": {"2": 22}, "Si": {"4": 44}}, "structure_before_relaxing_made_from_the_r2scan_host": {"lattice_angstrom": [[11.022, -0.137, 0.061], [-0.137, 10.921, 0.035], [0.061, 0.035, 10.791]], "positions_angstrom": {"N1": [3.45, 0.89, 3.95], "N2": [7.99, 3.3, 9.17], "N3": [1.53, 9.65, 4.34], "N4": [6.12, 5.06, 7.89], "N5": [3.49, 0.44, 9.02], "N6": [10.26, 2.83, 3.14], "N7": [5.55, 7.4, 6.23], "N8": [6.37, 1.04, 4.39], "N9": [5.03, 4.61, 10.49], "N10": [3.64, 9.05, 10.58], "N11": [4.93, 0.68, 6.58], "N12": [4.88, 2.7, 8.5], "N13": [4.54, 2.79, 2.05], "N14": [6.62, 2.12, 0.44], "N15": [1.38, 8.79, 1.58], "N16": [0.16, 9.2, 6.72], "N17": [6.08, 4.74, 2.17], "N18": [4.64, 6.94, 9.14], "N19": [0.5, 1.02, 10.42], "N20": [4.67, 9.4, 4.94], "N21": [1.73, 7.89, 9.53], "N22": [10.86, 1.03, 7.78], "N23": [0.22, 6.28, 5.93], "N24": [6.95, 2.76, 6.6], "N25": [2.53, 2.38, 7.16], "N26": [7.3, 9.43, 4.46], "N27": [10.36, 9.59, 9.31], "N28": [8.84, 5.11, 7.34], "N29": [10.56, 7.89, 3.03], "N30": [3.05, 0.75, 0.91], "N31": [2.53, 7.8, 6.18], "N32": [8.3, 6.75, 2.13], "N33": [10.37, 7.36, 0.24], "N34": [9.1, 0.98, 10.05], "N35": [9.21, 7.87, 5.26], "N36": [0.75, 1.43, 5.12], "N37": [8.6, 5.72, 10.04], "N38": [2.05, 6.96, 3.7], "N39": [0.64, 3.85, 7.04], "N40": [9.26, 0.19, 4.24], "N41": [9.79, 4.44, 0.94], "N42": [3.1, 6.57, 0.95], "N43": [4.09, 9.12, 7.78], "N44": [10.11, 7.2, 8.21], "O45": [8.88, 10.09, 6.84], "O46": [9.87, 9.85, 1.2], "O47": [10.54, 3.34, 9.5], "O48": [2.37, 10.61, 6.56], "O49": [6.84, 0.93, 8.58], "O50": [6.06, 7.17, 3.55], "O51": [3.49, 4.93, 3.18], "O52": [5.25, 3.57, 4.64], "O53": [3.29, 4.76, 8.22], "O54": [2.64, 5.07, 5.75], "O55": [0.96, 5.16, 2.22], "O56": [7.74, 3.3, 3.99], "O57": [2.48, 2.73, 9.91], "O58": [1.22, 2.88, 1.32], "O59": [0.76, 0.7, 2.84], "O60": [7.61, 0.08, 2.02], "O61": [5.17, 0.2, 2.26], "O62": [9.73, 3.52, 5.61], "O63": [5.55, 10.76, 10.72], "O64": [5.86, 6.99, 0.84], "O65": [9.43, 5.41, 3.97], "O66": [7.38, 7.38, 8.23], "Si67": [5.92, 6.76, 7.84], "Si68": [9.25, 3.81, 4.11], "Si69": [10.39, 4.69, 6.56], "Si70": [5.65, 3.52, 0.91], "Si71": [5.9, 1.73, 7.52], "Si72": [6.59, 2.67, 4.93], "Si73": [6.59, 6.4, 2.18], "Si74": [6.31, 0.56, 1.16], "Si75": [4.82, 4.06, 3.15], "Si76": [1.79, 0.45, 4.12], "Si77": [10.37, 7.54, 6.53], "Si78": [-0.01, 8.1, 9.4], "Si79": [3.89, 10.71, 10.58], "Si80": [3.29, 2.1, 8.67], "Si81": [8.79, 9.6, 5.28], "Si82": [3.92, 1.23, 2.32], "Si83": [9.26, 6.14, 0.75], "Si84": [4.81, 4.37, 8.78], "Si85": [4.87, 0.24, 4.88], "Si86": [9.22, 4.12, 10.12], "Si87": [6.03, 8.3, 4.73], "Si88": [10.08, 10.69, 10.61], "Si89": [1.87, 6.44, 5.35], "Si90": [4.15, 8.36, 6.25], "Si91": [1.65, 9.28, 5.99], "Si92": [9.28, 7.0, 3.66], "Si93": [0.86, 2.12, 6.69], "Si94": [7.5, 4.04, 7.65], "Si95": [10.61, 1.26, 3.86], "Si96": [2.34, 4.12, 7.06], "Si97": [3.67, 10.72, 7.55], "Si98": [4.69, 6.29, 10.82], "Si99": [10.53, 1.73, 9.34], "Si100": [10.69, 8.48, 1.47], "Si101": [2.33, 8.04, 0.41], "Si102": [8.66, 6.42, 8.5], "Si103": [7.6, 1.76, 9.76], "Si104": [0.05, 3.86, 1.82], "Si105": [10.28, 10.24, 7.7], "Si106": [1.23, 8.39, 3.25], "Si107": [1.76, 1.75, 0.3], "Si108": [2.42, 5.86, 2.42], "Si109": [3.47, 8.23, 9.07], "As110": [7.62, 0.06, 3.66]}}, "gap_in_hse06_ev": 5.14, "gap_in_r2scan_ev": 4.16, "levels": [{"charges": "+1/0", "above_valence_edge_in_hse06_ev": 2.45, "below_conduction_edge_in_hse06_ev": 2.69, "above_valence_edge_in_r2scan_ev": 1.61}, {"charges": "0/−1", "above_valence_edge_in_hse06_ev": 1.61, "below_conduction_edge_in_hse06_ev": 3.53, "above_valence_edge_in_r2scan_ev": 0.88}, {"charges": "+1/−1", "above_valence_edge_in_hse06_ev": 2.03, "below_conduction_edge_in_hse06_ev": 3.11, "above_valence_edge_in_r2scan_ev": 1.25}], "vertical_levels": [{"from_charge": "+1", "to_charge": "0", "above_valence_edge_in_hse06_ev": 4.31, "below_conduction_edge_in_hse06_ev": 0.83}, {"from_charge": "0", "to_charge": "+1", "above_valence_edge_in_hse06_ev": 0.54, "below_conduction_edge_in_hse06_ev": 4.6}, {"from_charge": "0", "to_charge": "−1", "above_valence_edge_in_hse06_ev": 3.74, "below_conduction_edge_in_hse06_ev": 1.4}], "u_by_charge_in_hse06_ev": {"0": -0.84}, "states_in_hse06": [{"charge": "+1", "unpaired_electrons": 0, "lowest_of_the_charges_tried_at_fermi_levels": "below 2.03 eV", "formation_energy_in_r2scan_ev": 3.8, "correction_included_in_hse06_ev": 0.37, "bonds_of_the_added_As": "O at 1.72, N at 1.77, N at 1.78, N at 1.78 Å", "unpaired_electrons_tried_in_either_method": [0], "starts": {"HSE06": 1, "r²SCAN": 12}, "largest_force_ev_per_angstrom": 0.042}, {"charge": "0", "unpaired_electrons": 1, "carriers": "on or beside the defect", "formation_energy_in_r2scan_ev": 5.4, "bonds_of_the_added_As": "N at 1.86, N at 1.89, N at 1.92, O at 1.96 Å", "atoms_with_most_spin": [{"atom": "As110", "spin": 0.31}, {"atom": "O60", "spin": 0.25, "from_the_added_atom_angstrom": 2.0, "bonds": "Si at 1.62, As at 1.96 Å"}, {"atom": "N8", "spin": 0.2, "from_the_added_atom_angstrom": 1.9, "bonds": "Si at 1.72, Si at 1.73, As at 1.92 Å"}, {"atom": "N40", "spin": 0.15, "from_the_added_atom_angstrom": 1.9, "bonds": "Si at 1.77, Si at 1.81, As at 1.89 Å"}], "other_minima": [{"uncorrected_energy_over_this_in_hse06_ev": -0.24, "unpaired_electrons": 1, "carriers": "some trapped elsewhere in the film"}], "unpaired_electrons_tried_in_either_method": [1], "starts": {"HSE06": 2, "r²SCAN": 12}, "largest_force_ev_per_angstrom": 0.034, "relaxed_positions_of_atoms_that_moved_over_0.15_angstrom": {"O60": [7.57, -0.36, 1.6], "O63": [5.42, 10.78, 10.6], "Si74": [6.3, 0.44, 1.02], "As110": [7.66, 0.17, 3.49]}}, {"charge": "−1", "unpaired_electrons": 0, "carriers": "on or beside the defect", "lowest_of_the_charges_tried_at_fermi_levels": "above 2.03 eV", "formation_energy_in_r2scan_ev": 6.29, "correction_included_in_hse06_ev": 0.12, "bonds_of_the_added_As": "N at 1.89, N at 1.89, N at 1.91 Å", "unpaired_electrons_tried_in_either_method": [0, 2], "starts": {"HSE06": 1, "r²SCAN": 29}, "largest_force_ev_per_angstrom": 0.013, "relaxed_positions_of_atoms_that_moved_over_0.15_angstrom": {"N1": [3.57, 0.76, 3.86], "N5": [3.24, 0.44, 8.96], "N13": [4.66, 2.7, 2.03], "N19": [0.72, 0.99, 10.39], "N27": [10.02, 9.59, 9.35], "O49": [6.97, 0.98, 8.5], "O57": [2.69, 2.81, 10.04], "O60": [7.63, -0.63, 0.34], "O61": [5.45, 0.1, 2.0], "O63": [5.24, 10.9, 10.32], "Si74": [6.35, 0.33, 0.64], "Si79": [3.66, 10.72, 10.5], "Si82": [4.13, 1.1, 2.24], "Si88": [9.16, 10.44, 10.65], "Si99": [10.71, 1.61, 9.47], "Si103": [7.69, 1.85, 9.67], "As110": [7.66, 0.12, 3.43]}}]}